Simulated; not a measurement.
{"formula": "ZnSe", "space_group": "P6_3mc", "property": "Raman spectrum", "method": {"name": "harmonic modes at Γ, from force constants, Born charges and Raman tensors by perturbation theory in r²SCAN, with Placzek's formula for a powder's areas at 532 nm and 300 K, off resonance", "program": "The DFT code, with our own scripts for the modes, their symmetries and their areas", "known_error": "In our tests on 40 insulators, half of 110 measured Raman lines were met within 1.4%, and nine in ten within 7%; the line of largest area was the one that is measured strongest in 8 of 10 crystals (whose spectra we took from memory), and no efficiency was set against a measured one."}, "notes": ["Strongest means of largest area. Widths aren't calculated, and a narrow line may stand taller.", "Only a few kinds of bond are examined in naming a mode's motion, so it may also stretch others.", "The remaining notes are on the crystal's structure and ground state.", "The gap in r²SCAN is typically 20 to 30% too narrow, by our tests."], "caution": "Some of these results are doubtful; see the notes after them.", "values": {"lines_allowed_by_symmetry": 4, "strongest_line_cm-1": 202, "strongest_line_percent_of_area": 46, "strongest_line_efficiency_1e-9_per_cm_per_sr": 12, "total_efficiency_1e-9_per_cm_per_sr": 25, "lines": [{"frequency_cm-1": 55, "symmetry": "E2", "area_percent_of_strongest": 3, "kinetic_energy_and_motion": "Zn 52%, Se 48%"}, {"frequency_cm-1": 202, "symmetry": "E2", "area_percent_of_strongest": 100, "kinetic_energy_and_motion": "Se 52%, Zn 48%; stretches Zn–Se"}, {"frequency_cm-1": 203, "symmetry": "A1", "area_percent_of_strongest": 44, "kinetic_energy_and_motion": "Zn 55%, Se 45%; stretches Zn–Se"}, {"frequency_cm-1": 206, "symmetry": "E1", "area_percent_of_strongest": 69, "kinetic_energy_and_motion": "Zn 55%, Se 45%; stretches Zn–Se"}], "optical_modes_by_where_symmetry_allows_them": {"Raman": "2E2", "Raman and infrared": "A1 + E1", "neither Raman nor infrared": "2B1"}, "mean_electronic_permittivity": 6.3}, "measured": ["Measured on ZnSe (F-43m): electronic permittivity 5.7.", "Measured on ZnSe (zincblende, F-43m): electronic permittivity 6.1.", "Measured on ZnSe (F-43m): electronic permittivity 5.9."], "structure": {"cell": {"a": 4, "c": 6.57}, "sites": [["Zn", "2b", "1/3", "2/3", 0], ["Se", "2b", "1/3", "2/3", 0.374]], "relaxed_in": "r²SCAN", "starting_structure": "a measured one from the Crystallography Open Database"}, "ground_state": {"method": "r²SCAN", "program": "dft", "energy_above_hull_meV_per_atom": 0, "magnetic_order": "none"}, "notes_on_the_results": {"notes": ["The line at 206 cm⁻¹ is 69% as strong as the strongest, so the calculation's error could make them change places.", "A spectrum might not resolve the strongest and the line at 202.9 cm⁻¹. As one line, they would have an efficiency of 16.7 × 10⁻⁹ per cm and steradian, but only vibrations that symmetry makes equal count as one line here.", "With a least direct gap of only 1.92 eV in r²SCAN, the Raman strengths are rough, and in our test a gap of 1.2 eV gave ZnO the wrong strongest line. They grow fast as a gap narrows, so any error in the gap shows in them, and a laser of 2.33 eV that is near the real gap, or above it, gives other strengths, by resonance.", "Polar modes are given at their transverse frequencies, with only the Raman area that is scattered within about 15 cm⁻¹ of those. Their longitudinal and oblique waves scatter at other frequencies, up to 249 cm⁻¹, and are left out of the lines, the total and the shares.", "A separate calculation of its harmonic spectrum, by frozen waves, found no imaginary mode at its own wavevectors."]}, "run_times": {"this_property": ["r²SCAN DFPT Γ-point phonons, permittivity and Born charges with their ground state (4 atoms, 196 k-points, further k-points of its own for the field's response): 37 s on 4 vCPUs (AMD EPYC).", "r²SCAN DFPT Raman tensors and χ⁽²⁾ with their ground state (4 atoms, 144 k-points, 1,152-point k-mesh for the density and further k-points of its own for the field's response): 71 s on 16 vCPUs (AMD EPYC).", "Together these used 21 vCPU-minutes."]}}